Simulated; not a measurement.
{"formula": "Co2In2Ga", "space_group": "Immm", "property": "optical response and colour of a metal", "method": {"name": "r²SCAN", "program": "dft", "known_error": "In our tests on 21 metals, its reflectance near 633 nm missed the measured one by 4 percentage points in the median, but by 19 to 28 in copper, TiN and AuAl₂, and in an earlier test by 38 in VN."}, "notes": ["The spectrum is that of independent particles, without local fields or spin–orbit coupling. The free electrons' damping isn't calculated, but taken as 0.1 eV. The transitions between bands are smeared by 0.1 eV, and their lifetimes, which would smooth peaks and dips, are left out.", "A reflectance is a flat surface's at normal incidence, and the colour is that of its mirror reflection in daylight. They and ε are means over polarisations. The film is free-standing and has that mean ε, and the sunlight is AM1.5G. The sphere is far smaller than the wavelength, and a value for a range is a mean over photon energy. The dip is the lowest clear local minimum from 390 to 750 nm, and its place is only rough.", "These are the figures of the magnetic order that is given, and can change much with that order. The plasma energy and colour can be far off if the moments are false.", "The lowest plasmon is taken as the first energy at which ε₁ rises through zero with an ε₂ under 2, or under 5 if that zero is sharp. The strongest peak of energy loss can lie far higher. Over 8 eV ε₁ often grazes zero, so the plasmon can be many eV wide, and another zero could have counted. Its energy hasn't been tested against measurement.", "The remaining notes are on the crystal's structure and ground state.", "r²SCAN puts the magnetic metals Cr, Fe and Co too low in energy beside many of their compounds, so one that has been made can seem unstable, most of all where that element is among its competing phases.", "r²SCAN can give a metal moments that are too large, or that the real one lacks, and can choose the wrong order."], "values": {"unscreened_plasma_energy_of_free_electrons_eV": 5.62, "least_unscreened_plasma_energy_over_polarisations_eV": 4.61, "polarisation_of_plasmon_and_onset": "along a", "lowest_plasmon_eV": 13.84, "interband_onset_eV": null, "reflectance_percent": {"450 nm": 47, "550 nm": 50, "633 nm": 51, "650 nm": 51}, "permittivity_at_633_nm": {"ε1": 3.5, "ε2": 19}, "dip_in_reflectance": {"wavelength_nm": 410, "reflectance_percent": 44}, "interband_ε2": {"0.5 eV": 15, "0.75 eV": 17, "1 eV": 20, "1.25 eV": 21, "1.5 eV": 18, "2 eV": 19, "3 eV": 14, "5 eV": 10}, "colour_CIELAB": {"L*": 76, "a*": 0, "b*": 3, "C*": 3}, "sunlight_absorbed_by_an_opaque_piece_percent": 44, "daylight_through_a_10_nm_film_percent": 25, "width_of_hyperbolic_range_eV": 0.0, "absorption_of_a_small_sphere_in_water_um2_per_um3": {"400 to 700 nm": 14, "700 to 1350 nm": 6.0}, "mean_interband_ε2_from_800_to_2500_nm": 18}, "structure": {"cell": {"a": 3.977, "b": 5.003, "c": 8.108}, "sites": [["Co", "4g", 0, 0.2627, 0], ["In", "4i", 0, 0, 0.3025], ["Ga", "2b", 0, 0.5, 0.5]], "relaxed_in": "r²SCAN", "starting_structure": "a calculated one from the Alexandria database"}, "ground_state": {"method": "r²SCAN", "program": "dft", "energy_above_hull_meV_per_atom": 69, "magnetic_order": "ferromagnetic"}, "notes_on_the_results": {"notes": ["The free electrons' plasma energy is 5.62 eV (6.9 along a, 4.6 along b and 5.1 along c). The plasmon is given for light polarised along a, where the crystal conducts best. That polarisation's ε₁ first rises through zero at 3.06 eV, but with an ε₂ of 13 that is too damped to count as a plasmon. The lowest zero that is sharp, or has little loss, is the plasmon at 13.84 eV.", "Up to 8 eV, the mean ε₂ of the transitions between bands has local peaks of 22 at 1.2 eV and 21 at 4.0 eV. For light polarised along a, the ε₂ of the transitions between bands is already over 1 at 0.3 eV, the lowest energy that is looked at, so no onset is given. A clear window, in which it stays under 1 just above the plasmon, is looked for only where the plasmon lies under 5 eV.", "At 633 nm, by axis, ε is −1.3 + 20i along a, 10 + 20i along b and 1.5 + 17i along c. Depending on the polarisation, it reflects 55% along a, 49% along b and 50% along c, a contrast of 6 points.", "The absorption of a small sphere of it in water has no strong, clear peak between 0.5 and 5 eV, but rises to 47 μm² per μm³ by 5 eV. The sphere's plasmon needs ε₁ near −3.5 and a small ε₂.", "From 0.90 eV to 3.06 eV, ε₁ is negative for one polarisation and positive for another, and that is the widest of several such stretches. But to count as hyperbolic it has to be larger in size than ε₂ in both, and no such range is 0.05 eV wide. Within that stretch it comes nearest at 1.40 eV, where ε is −9.8 + 18i along a, 8.1 + 15i along b and −3.0 + 26i along c."]}, "run_times": {"this_property": ["r²SCAN single point with independent-particle optics (5 atoms, 2,048 k-points, 1,024-point k-mesh for the optics, 74 bands, k·p interpolation between the k-points, spin-polarised): 64 s on 16 vCPUs (AMD EPYC)."]}}